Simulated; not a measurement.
{"formula": "AlVWO6", "space_group": "P-31c", "property": "band gap", "method": {"name": "HSE06, without phonons or spin–orbit coupling, but for the values that name the coupling", "program": "dft", "known_error": "In our tests on seven magnetic oxides of Ti or V, HSE06's gap was 0.9 to 2.2 eV wider than the measured one."}, "notes": ["Excitations within a partly filled d shell can absorb light far below this gap.", "That is with the moments along c, and is only an estimate, since a magnet's band edges may be other states in the two methods.", "The remaining notes are on the crystal's structure and ground state.", "r²SCAN+U can choose the wrong magnetic order, or give one to a crystal that really has none."], "values": {"band_gap_eV": 2.56, "gap_type": "indirect", "valence_top_at": "L", "conduction_bottom_at": "M", "least_direct_gap_eV": 2.6, "least_direct_gap_at": "M", "band_gap_with_spin_orbit_eV": 2.55, "sizes_of_the_largest_moments_within_atomic_spheres_μB": {"V": 1.6}}, "structure": {"cell": {"a": 4.907, "c": 8.76}, "sites": [["Al", "2c", "1/3", "2/3", 0.25], ["V", "2b", 0, 0, 0], ["W", "2d", "2/3", "1/3", 0.25], ["O", "12i", 0.0028, 0.3464, 0.1327]], "relaxed_in": "r²SCAN+U (U = 1 eV on V and 3 eV on W)", "starting_structure": "a calculated one from the Alexandria database"}, "ground_state": {"method": "r²SCAN+U", "program": "dft", "energy_above_hull_meV_per_atom": 84, "band_gap_eV": 1.36, "band_gap_with_spin_orbit_eV": 1.35, "magnetic_order": "antiferromagnetic"}, "notes_on_the_results": {"notes": ["The gap with spin–orbit coupling is HSE06's, less the 0.01 eV that the coupling takes from the gap in r²SCAN+U on this structure."]}, "run_times": {"this_property": ["HSE06 single point with band energies (18 atoms, 48 k-points, bands at 2 k-points, spin-polarised): 41 s on 16 vCPUs (AMD EPYC)."]}}